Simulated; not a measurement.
{"formula": "SnO", "space_group": "Pbcm", "property": "band gap under pressure", "method": {"name": "r²SCAN+rVV10, from cells of slightly less and more volume with the shape and atoms relaxed, at 0 K", "program": "dft", "known_error": "In our tests of r²SCAN on nine mostly stiff crystals without moments, the gap's dE/d ln V was on average 1.0 eV from the measured one and its dE/dP 7 meV per GPa, though a soft crystal's error per GPa can be many times that."}, "notes": ["Its molecules, chains or layers are only weakly bound to one another, so the modulus, and any slope per GPa, is rough.", "The slopes leave out spin–orbit coupling, which can change them.", "The remaining notes are on the crystal's structure and ground state.", "The gap in r²SCAN+rVV10 is typically 20 to 30% too narrow, by our tests."], "caution": "The crystal's structure or ground state is in some doubt; see the notes after the results.", "structure": {"cell": {"a": 5.86, "b": 5.486, "c": 4.41}, "sites": [["Sn", "4d", 0.2262, 0.0174, 0.25], ["O", "4d", 0.1175, 0.3929, 0.25]], "relaxed_in": "r²SCAN+rVV10", "starting_structure": "a calculated one from the Open Quantum Materials Database"}, "values": {"gap_slope_with_pressure_meV_per_GPa": -133, "gap_slope_with_log_volume_eV": 3.36, "least_direct_gap_slope_with_log_volume_eV": 1.72, "hydrostatic_bulk_modulus_GPa": 25.3}, "measured": ["Measured on SnO (P4/nmm): bulk modulus 35 GPa.", "Measured on SnO (P4/nmm): bulk modulus 35 GPa (powder, energy-dispersive X-ray diffraction under pressure)."], "ground_state": {"method": "r²SCAN+rVV10", "program": "dft", "energy_above_hull_meV_per_atom": 90, "band_gap_eV": 1.89, "band_gap_with_spin_orbit_eV": 1.87, "magnetic_order": "none"}, "notes_on_the_results": {"notes": ["With 2% less and more volume (steps of 0.02 in ln V), and the shape and atoms relaxed, the pressure changes by +0.55 and −0.46 GPa, which is a bulk modulus of 25.3 GPa. Each 1% of volume changes a by 0.61%, b by 0.29% and c by 0.10%.", "The r²SCAN+rVV10 gap changes by −65 meV when squeezed and by +69 meV when stretched, so dE/d ln V is 3.36 eV and dE/dP is −132.8 meV per GPa.", "The least direct gap changes by −34 meV when squeezed and by +35 meV when stretched, so its dE/d ln V is 1.72 eV and its dE/dP is −68.0 meV per GPa.", "The remaining notes are on the crystal's structure and ground state.", "Another structure of this formula, a measured one (COD 1100021) in space group P4/nmm, lies 51 meV per atom below the crystal."]}, "run_times": {"this_property": ["r²SCAN+rVV10 relaxation in a fixed cell, 6 runs (8 atoms, 280 k-points): from 6 s (2 steps) to 11 s (4 steps) on 16 vCPUs (AMD EPYC), summing to 50 s.", "r²SCAN+rVV10 single point with band energies, 3 runs (8 atoms, 72 k-points): from 10 s (bands at 39 k-points) to 12 s (bands at 62 k-points) on 4 vCPUs (AMD EPYC), summing to 34 s.", "Together these used 16 vCPU-minutes."]}}